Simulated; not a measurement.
{"formula": "BiMgTeO6", "space_group": "P-31c", "property": "lattice thermal conductivity", "of": {"temperature_K": 300}, "method": {"name": "harmonic phonons by finite displacements in r²SCAN", "program": "Our DFT code for the forces and phonopy 4.13 for the interpolation, with our own scripts for the force constants and sums", "known_error": "In our tests of r²SCAN, 11 of 136 crystals with a measured structure had an imaginary mode, and in 7 crystals whose lowest mode was at 20i to 73i cm⁻¹, VASP's lay within 9 cm⁻¹ of it."}, "notes": ["The electrons are smeared by 0.15 eV, which weakens any anomaly that comes from the Fermi surface.", "In a metal an imaginary mode can depend on the functional: in our test on a compound without moments, one of about 70i cm⁻¹ in r²SCAN was a real 75 in PBEsol.", "The k-points can move a metal's low modes far: in our tests a denser mesh raised one by half in one metal, and made a large imaginary one real in another.", "The vibrations are calculated without spin–orbit coupling, which can shift them with such heavy atoms.", "The remaining notes are on the crystal's structure and ground state.", "By the formula's charges, its Bi or Te has a partly filled s shell, so in the real crystal those ions may split into two valences and open a gap. In our tests BaBiO₃, SrBiO₃ and BiO₂ were metals with one Bi site, but had gaps in lower forms with two."], "caution": "Some of these results are doubtful; see the notes after them.", "values": {"conductivity_W_per_m_K": null}, "structure": {"cell": {"a": 5.231, "c": 9.376}, "sites": [["Bi", "2b", 0, 0, 0], ["Mg", "2c", "1/3", "2/3", 0.25], ["Te", "2d", "2/3", "1/3", 0.25], ["O", "12i", 0.0186, 0.3667, 0.6368]], "relaxed_in": "r²SCAN", "starting_structure": "a calculated one from the Alexandria database"}, "ground_state": {"method": "r²SCAN", "program": "our DFT code", "energy_above_hull_meV_per_atom": 57, "magnetic_order": "none"}, "notes_on_the_results": {"notes": ["No conductivity was calculated, since the Boltzmann equation needs every phonon to be real.", "The imaginary modes weren't calculated again with more k-points, although too few can make one where the bands are steep.", "There are imaginary modes at 1 of the 4 wavevectors that were calculated. The lowest calculated mode is 341i cm⁻¹ at Γ. It has 100% of its kinetic energy on O. O moves furthest. So the crystal, as calculated, would distort at 0 K."]}, "run_times": {"this_property": ["Our DFT code, r²SCAN single point (18 atoms, 192 k-points): 17 s on 4 vCPUs (AMD EPYC).", "Our DFT code, r²SCAN single point, 47 runs: from 14 s (18 atoms, 192 k-points) to 62 s (36 atoms, 96 k-points) on 16 vCPUs (AMD EPYC), summing to 27 min.", "phonopy, phonon spectrum and thermal properties from given force constants (18 atoms): 2 s on 4 vCPUs (Intel Xeon).", "phonopy, phonon density of states from given force constants (18 atoms): 1 s on 4 vCPUs (Intel Xeon).", "Together these used 7.3 vCPU-hours."]}}